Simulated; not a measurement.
{"formula": "NaLi3Ni4F12", "space_group": "Im-3", "property": "magnetic ground state among collinear orders", "method": {"name": "r²SCAN+U (U = 2.4 eV on Ni)", "program": "dft", "known_error": "On oxides and halides with a U in our tests, it told rightly whether a magnet has a net moment or is an antiferromagnet in 158 of 184, missed measured ordered moments by 0.3 μB on average, and gave an order to 10 of 11 that really have none. Its competing phases and elements may have used any of our builds. Put on one zero, their energies agreed within 0.13 meV per atom in nine of ten, but about one magnetic run in fifty ended in another state."}, "notes": ["The moments are spins alone, and a site's is that within a sphere whose radius is about 0.4 of its atom's shortest bond.", "In our tests on five chlorides and bromides, the gap in r²SCAN with a U was up to 1.5 eV too narrow. We have tested no fluoride, whose gap may be several eV too narrow."], "caution": "Some of these results are doubtful; see the notes after them.", "values": {"magnetic_order": "antiferromagnetic", "kind_of_order_is_decided_in_this_method": true, "net_moment_μB_per_formula_unit": 0.0, "site_moments_μB": {"Ni": [1.74, -1.74]}, "list_of_orders": [{"order": "the ground state's order (spins opposed in all of the Ni–Ni pairs at 3.74 Å)", "energy_meV_per_magnetic_atom": -31}, {"order": "spins opposed in 2/3 of the Ni–Ni pairs at 3.74 Å", "energy_meV_per_magnetic_atom": -21}, {"order": "spins opposed in half of the Ni–Ni pairs at 3.74 Å", "energy_meV_per_magnetic_atom": -15.7}, {"order": "spins opposed in 1/3 of the Ni–Ni pairs at 3.74 Å", "energy_meV_per_magnetic_atom": -10.5}, {"order": "parallel spins", "energy_meV_per_magnetic_atom": 0}]}, "structure": {"cell": {"a": 7.488}, "sites": [["Na", "2a", 0, 0, 0], ["Li", "6b", 0, 0.5, 0.5], ["Ni", "8c", 0.25, 0.25, 0.25], ["F", "24g", 0, 0.1767, 0.309]], "relaxed_in": "r²SCAN+U (U = 2.4 eV on Ni)", "starting_structure": "a calculated one from the Alexandria database"}, "ground_state": {"method": "r²SCAN+U", "program": "dft", "energy_above_hull_meV_per_atom": 28}, "notes_on_the_results": {"notes": ["By their coarse meshes of k-points, the list's energies can be several meV off.", "Spins are opposed in all of the Ni–Ni pairs at 3.74 Å and in none at 5.29 Å. The spins form alternating (111) layers, 2.2 Å apart.", "This is the lowest state found from six collinear starts. The list's distances and energies, per Ni, are from rougher runs with fewer k-points, on the structure relaxed from parallel spins. With the full k-points, and relaxed only where that promised a gain, this state lies 31 meV per Ni below parallel spins. Relaxing this order promised next to no gain, so its structure is the one to which the parallel start relaxed. The list leaves out the state without moments, which lies at +2532."]}}